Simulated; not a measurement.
{"formula": "CuBr2", "space_group": "C2/m", "property": "refractive index and optical absorption", "method": {"name": "r²SCAN+rVV10 by independent particles, moved to HSE06's gap, without excitons, local fields, phonons or spin–orbit coupling", "program": "dft", "known_error": "We have no test on magnets, and in our tests on 54 other crystals with direct gaps over 1.2 eV, it missed the refractive index measured below the gap by 3% on average."}, "notes": ["The onsets share the error of HSE06's gap. In our tests on 44 magnetic insulators of 3d metals, HSE06 missed the measured gap, mostly an edge of absorption, by 0.7 eV on average, and was usually too wide.", "The remaining notes are on the crystal's structure and ground state.", "Without a U, the gap in r²SCAN+rVV10 of a compound with moments on an open d shell can be several times too narrow.", "r²SCAN+rVV10 can choose the wrong magnetic order, or give one to a crystal that really has none."], "caution": "Some of these results are doubtful; see the notes after them.", "values": {"refractive_index_at_long_wavelengths": 2.41, "electronic_permittivity": 5.79, "refractive_index_at_589_nm": 3.64, "refractive_index_at_589_nm_by_polarisation": {"at 29° from a": 2.0, "at 58° from c": 3.69, "along b": 4.7}, "birefringence_at_long_wavelengths": 0.974, "birefringence_at_589_nm": 2.696, "abbe_number": null, "onset_of_direct_absorption_at_1_per_μm_eV": 2.1, "onset_above_band_gap_eV": 0.09, "onset_of_direct_absorption_at_10_per_μm_eV": 2.14, "direct_absorption_at_589_nm_per_μm": 3.2, "efficiency_of_an_ideal_solar_cell_0.5_μm_thick_by_direct_absorption_percent": 19.7}, "structure": {"cell": {"a": 7.095, "b": 3.475, "c": 6.984, "beta": 119.11}, "sites": [["Cu", "2a", 0, 0, 0], ["Br", "4i", 0.2694, 0, 0.7595]], "relaxed_in": "r²SCAN+rVV10", "starting_structure": "a measured one from the Crystallography Open Database"}, "ground_state": {"method": "r²SCAN+rVV10", "program": "dft", "energy_above_hull_meV_per_atom": 0, "magnetic_order": "antiferromagnetic"}, "notes_on_the_results": {"notes": ["Every transition is moved up by 1.28 eV, which makes the least direct gap 2.10 eV, as in HSE06. The band gap in HSE06 is 2.01 eV, and without phonons nothing is absorbed between the two.", "The transition across r²SCAN+rVV10's least direct gap is weak: its Kane energy 2|p|²/m is 0.06 eV, as a mean over polarisations. No transition at that point up to 3.0 eV higher has a mean Kane energy of 1 eV. But absorption is strong just above that gap, so the transition across the least direct gap doesn't describe the edge.", "The polarisations' onsets lie close together: their spread, from where one reaches 1 per μm to where all do, is 0.06 eV.", "Up to 9 eV, the mean ε₂, smoothed, has peaks of 14 at 2.4 eV, 5.1 at 3.5 eV and 1.6 at 5.1 eV.", "Light of 589 nm lies above the direct gap, so the index there is the real part of a complex one, which we haven't tested and which can change fast with the wavelength. The mean index doesn't rise from 656 nm to 486, where it is 2.94 and 1.01, so it has no Abbe number.", "Sunlight (AM1.5G) offers 14.4 mA/cm² above the band gap of 2.01 eV, of which a film 500 nm thick on a mirror, with no reflection at its front, absorbs 12.5 by direct transitions. With only the radiative loss of a perfect absorber with that gap, a film's efficiency would be 19.7%. That is as uncertain as the absorption near the edge.", "The shift exceeds the gap that it corrects, so the strength of the absorption near the edge is uncertain. Where that absorption is strong, the index is uncertain too, even at long wavelengths. In a magnet one shift for all transitions is crude, and those within an ion's own shell, which colour many such crystals, are missing. Its magnetic order, with its orbitals, has less symmetry than the given structure, and so adds to any difference between polarisations. Domains, or warmth, would average that part out. Local fields would lower the index and the absorption most for light polarised perpendicular to its chains.", "The remaining notes are on the crystal's structure and ground state.", "Learned potentials relaxed some other structures of this formula and put them higher, and DFT didn't calculate them, so one may still be lower.", "A non-collinear magnetic order, of which none was calculated, is likely to be lower.", "In its magnetic order, a distortion strains the crystal by up to 0.2% and shifts atoms by up to 0.01 Å, which is averaged out in the structure that is given."]}, "run_times": {"this_property": ["HSE06 single point with band energies (12 atoms, 30 k-points, bands at 11 k-points, spin-polarised): 56 s on 16 vCPUs (AMD EPYC).", "r²SCAN+rVV10 single point with independent-particle optics, 2 runs (12 atoms, 200 k-points, spin-polarised): 44 s (1 k-point for the optics, 19 empty bands) and 12 min (56 empty bands) on 16 vCPUs (AMD EPYC).", "Together these used 3.5 vCPU-hours."]}}